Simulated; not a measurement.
{"formula": "HgGeS", "space_group": "P3m1", "property": "quasiparticle band gap", "method": {"name": "G₀W₀ from r²SCAN, without phonons or spin–orbit coupling, but for the values that name the coupling", "program": "dft", "known_error": "In our tests on 16 semiconductors with heavy atoms, none an oxide, G₀W₀ from r²SCAN missed the measured band gap by 0.2 eV on average without spin–orbit coupling, and by 0.13 with it."}, "notes": ["For the gap with spin–orbit coupling, each band edge is moved as the coupling moves it in r²SCAN.", "The DFT code gives the quasiparticle levels, and our own scripts extrapolate them in plane waves and k-points and interpolate them onto a denser mesh of k-points.", "Coordinates of k are in the reciprocal axes of the conventional cell."], "values": {"band_gap_eV": 1.36, "gap_type": "indirect", "valence_top_at": "near k = (0.06, 0.05, 0)", "conduction_bottom_at": "M", "least_direct_gap_eV": 2.16, "least_direct_gap_at": "K", "numerical_error_eV": 0.08, "quasiparticle_weight_at_valence_top": 0.76, "quasiparticle_weight_at_conduction_bottom": 0.79, "gap_between_the_same_states_in_r²SCAN_eV": 0.84, "gap_between_the_same_states_with_bare_exchange_eV": 5.1, "band_gap_with_spin_orbit_eV": 1.27, "least_direct_gap_with_spin_orbit_eV": 2.09}, "structure": {"cell": {"a": 3.438, "c": 7.331}, "sites": [["Hg", "1a", 0, 0, 0], ["Ge", "1b", "1/3", "2/3", 0.3986], ["S", "1c", "2/3", "1/3", 0.5833]], "relaxed_in": "r²SCAN+rVV10", "starting_structure": "a calculated one from the Alexandria database"}, "ground_state": {"method": "r²SCAN+rVV10", "program": "dft", "energy_above_hull_meV_per_atom": 83, "band_gap_eV": 0.79, "band_gap_with_spin_orbit_eV": 0.71, "magnetic_order": "none"}, "notes_on_the_results": {"notes": ["G₀W₀ starts from r²SCAN without rVV10, whose gap on this structure is 0.84 eV.", "On 192 k-points, with the screening and the empty bands cut off at 100 eV, G₀W₀'s gap is an unconverged 1.09 eV. Extrapolating the mesh, from 72 and 192 points, changes that by +0.03 eV. Extrapolating the basis, by runs with harder PAW files and cutoffs of up to 400 eV on a coarser mesh, and by a remainder that is fitted to higher cutoffs in small cells, changes it by +0.24 eV. An edge lies between the mesh's points, where the correction is interpolated. The numerical error is about ±0.08 eV, mostly from carrying the basis's effect from the coarser mesh to the edge states."]}, "run_times": {"this_property": ["G₀W₀@r²SCAN quasiparticle energies with their ground state, 6 runs (3 atoms): from 6 s (9 k-points, 190 bands, 100 eV screening cutoff) to 51 s (9 k-points, 1,383 bands, 400 eV screening cutoff) on 4 vCPUs (AMD EPYC), summing to 2.1 min.", "r²SCAN+rVV10 single point with band energies, 2 runs (3 atoms, 405 k-points): 6 s (bands at 30 k-points) and 7 s (bands at 2 k-points) on 4 vCPUs (AMD EPYC).", "r²SCAN single point, 2 runs (3 atoms): 7 s (196 k-points) and 9 s (605 k-points) on 4 vCPUs (AMD EPYC).", "r²SCAN single point with band energies, 3 runs (3 atoms, 405 k-points): from 5 s (bands at 21 k-points) to 13 s (bands at 214 k-points) on 4 vCPUs (AMD EPYC), summing to 25 s.", "r²SCAN+SOC single point with band energies (3 atoms, 243 k-points, with a search for the band edges over many further k-points): 12 s on 4 vCPUs (AMD EPYC).", "r²SCAN single point with band energies (3 atoms, 405 k-points, bands at 3 k-points): 6 s on 4 vCPUs (AMD EPYC).", "Together these used 13 vCPU-minutes."]}}